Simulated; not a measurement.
{"formula": "Tl3Mg2CdF9", "space_group": "P-3m1", "property": "band gap", "method": {"name": "HSE06, without phonons or spin–orbit coupling, but for the values that name the coupling", "program": "dft", "known_error": "In our tests on ten halides of Tl or Pb, HSE06 without spin–orbit coupling missed the measured gap by 0.3 eV on average, either way."}, "notes": ["The change that spin–orbit coupling makes to the gap is from HSE06 made self-consistent with it.", "In our tests on five halides of Tl or Pb, HSE06's gap with the coupling was 0.4 to 1.0 eV narrower than the measured one."], "structure": {"cell": {"a": 5.894, "c": 7.263}, "sites": [["Tl", "1a", 0, 0, 0], ["Tl", "2d", "1/3", "2/3", 0.3346], ["Mg", "2d", "1/3", "2/3", 0.8463], ["Cd", "1b", 0, 0, 0.5], ["F", "3e", 0.5, 0, 0], ["F", "6i", 0.1757, 0.8243, 0.6826]], "relaxed_in": "r²SCAN", "starting_structure": "a calculated one from the Alexandria database"}, "values": {"band_gap_eV": 5.05, "gap_type": "indirect", "valence_top_at": "H", "conduction_bottom_at": "L", "least_direct_gap_eV": 5.1, "least_direct_gap_at": "L", "band_gap_with_spin_orbit_eV": 4.89, "least_direct_gap_with_spin_orbit_eV": 4.94}, "ground_state": {"method": "r²SCAN", "program": "dft", "energy_above_hull_meV_per_atom": 0, "band_gap_eV": 4.35, "band_gap_with_spin_orbit_eV": 4.18, "magnetic_order": "none"}, "run_times": {"this_property": ["HSE06 single point with band energies, 2 runs (15 atoms): 11 s (18 k-points, bands at 1 k-point) and 13 s (36 k-points, bands at 2 k-points) on 16 vCPUs (Intel Xeon).", "HSE06+SOC single point with band energies (15 atoms, 18 k-points, bands at 1 k-point): 46 s on 16 vCPUs (Intel Xeon).", "Together these used 19 vCPU-minutes."]}}